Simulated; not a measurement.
{"formula": "BaAu2Ge2", "space_group": "I4/mmm", "property": "Bader charges", "method": {"name": "r²SCAN, with Bader's analysis of the density", "program": "our DFT code", "known_error": "In our tests on over 100 crystals, our DFT code's and VASP's mean charges of an element differed by 0.01 e in the median, and by about 0.3 e at most, in perchlorates, where our DFT code's match a calculation with all the electrons."}, "notes": ["A Bader charge is not an oxidation state: in a salt it's usually smaller, and in an alloy it also counts how the atoms share the space.", "Our own script averages the atoms' charges, and gives any maximum of the density on a bond between two like atoms of a non-metal or metalloid to those atoms.", "Electrons between the atoms, as in an electride, count as an atom's unless the density has a maximum there.", "The values leave out spin–orbit coupling."], "caution": "The crystal's structure or ground state is in some doubt; see the notes after the results.", "values": {"mean_charges_e": {"Ba": 1.31, "Au": -0.64, "Ge": -0.02}, "mean_basin_volumes_Å3": {"Ba": 25.2, "Au": 24.3, "Ge": 20.2}}, "structure": {"cell": {"a": 4.664, "c": 10.506}, "sites": [["Ba", "2a", 0, 0, 0], ["Au", "4d", 0, 0.5, 0.25], ["Ge", "4e", 0, 0, 0.3746]], "relaxed_in": "r²SCAN", "starting_structure": "a calculated one from the Materials Project"}, "ground_state": {"method": "r²SCAN", "program": "our DFT code", "energy_above_hull_meV_per_atom": 14, "magnetic_order": "none"}, "notes_on_the_results": {"notes": ["The remaining notes are on the crystal's structure and ground state.", "Another structure of this formula, one built by analogy with a form of BaAu₂Sn₂, in space group P4/nmm, lies 5 meV per atom below the crystal."]}, "run_times": {"this_property": ["Our DFT code, r²SCAN single point with Bader charges (5 atoms, 864 k-points): 22 s on 4 vCPUs (Intel Xeon)."]}}